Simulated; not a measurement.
{"formula": "Mn3TiSe6", "space_group": "R3", "property": "magnetic ground state among collinear orders", "method": {"name": "r²SCAN", "program": "dft", "known_error": "On metals of V to Ni other than oxides and halides in our tests, it told rightly whether a magnet has a net moment or is an antiferromagnet in 82 of 96, made strong magnets' net moments 14% too large on average, and gave moments to 13 of 22 that have no magnetic order. Its competing phases and elements may have used any of our builds. Put on one zero, their energies agreed within 0.13 meV per atom in nine of ten, but about one magnetic run in fifty ended in another state."}, "notes": ["The moments are spins alone, and a site's is that within a sphere whose radius is about 0.4 of its atom's shortest bond.", "A label such as Mn1 counts that element's sites, in the structure's order.", "The polarisation is averaged over about 0.1 eV.", "Without a U, r²SCAN can turn an insulating sulfide or selenide with moments into a metal, as r²SCAN did GaV₄S₈ in our tests, though most such metals had no gap in HSE06 either.", "r²SCAN can give a metal moments that are too large, or that the real one lacks, and can choose the wrong order."], "caution": "Some of these results are doubtful; see the notes after them.", "structure": {"cell": {"a": 6.489, "c": 17.571}, "sites": [["Mn", "3a", 0, 0, 0], ["Mn", "3a", 0, 0, 0.1875], ["Mn", "3a", 0, 0, 0.4962], ["Ti", "3a", 0, 0, 0.6834], ["Se", "9b", 0.0078, 0.6913, 0.5917], ["Se", "9b", 0.0199, 0.3466, 0.7574]], "relaxed_in": "r²SCAN", "starting_structure": "a calculated one from the Alexandria database"}, "values": {"magnetic_order": "ferromagnetic", "kind_of_order_is_decided_in_this_method": true, "net_moment_μB_per_formula_unit": 13.0, "magnetisation_T": 0.71, "site_moments_μB": {"Mn1": 3.95, "Mn2": 4.14, "Mn3": 4.08, "Ti": 0.51, "Se1": -0.09, "Se2": -0.07}, "spin_polarisation_at_fermi_level_percent": 100, "whole_band_gap_of_the_insulating_spin_eV": 1.02, "list_of_orders": [{"order": "parallel spins", "energy_meV_per_magnetic_atom": 0}, {"order": "spins opposed in all of the Mn1–Mn2 pairs at 3.29 Å, none of the Mn2–Mn3 pairs at 3.77 Å, all of the Mn1–Mn3 pairs at 4.71 Å and none at 4.80 Å (no moment on Ti)", "energy_meV_per_magnetic_atom": 40}, {"order": "spins opposed in all of the Mn1–Mn2 pairs at 3.29 Å, 1/3 of the Mn2–Mn3 pairs at 3.77 Å, 2/3 of the Mn1–Mn3 pairs at 4.71 Å and 1/3 at 4.80 Å (0.1 μB on Ti)", "energy_meV_per_magnetic_atom": 43}, {"order": "spins opposed in all of the Mn3–Ti pairs at 3.29 Å, all of the Mn1–Mn2 pairs at 3.29 Å, all of the Mn2–Mn3 pairs at 3.77 Å, none of the Mn1–Mn3 pairs at 4.71 Å, all at 4.80 Å and all of the Mn2–Ti pairs at 4.80 Å (0.2 μB on Ti)", "energy_meV_per_magnetic_atom": 47}]}, "ground_state": {"method": "r²SCAN", "program": "dft", "energy_above_hull_meV_per_atom": 64}, "notes_on_the_results": {"notes": ["By their coarse meshes of k-points, the list's energies can be several meV off.", "This is the lowest state found from 32 collinear starts. The list's distances and energies, per Mn or Ti atom, are from rougher runs with fewer k-points, on the structure relaxed from parallel spins. With the two compared states relaxed and with the full k-points, the best other state lies 30 meV per Mn or Ti atom higher. The list leaves out further states, from +45 up.", "The Mn and Ti ions lie on a symmetry axis and, by a rough count from the net moment, may have their d level partly filled, and no run started from a Jahn–Teller distortion that alternates from ion to ion. So r²SCAN could have missed a gap that needs such a distortion, or an order of the orbitals or charges.", "It is a half-metal, with its gap in the minority spin."]}}